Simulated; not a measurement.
{"material": "amorphous SiO₂/largely crystalline HfO₂ with an oxide layer of 75% V and 25% Nb", "family": "dipole layers between amorphous silica and largely crystalline hafnia", "design": {"dopant": "V", "codopant": "Nb", "share": 25}, "added_cations_1e14_per_cm2": {"Nb": 1.81, "V": 5.44}, "method": "Learned potentials made this structure. NEP89 quenched the two films, and PET-MAD relaxed them, and then, with every mass set to 25 u, melted the middle of the stack at 5000 K, held it at 3200 K for 4.5 ps, cooled it to 1400 K in 9 ps and then to 100 K, and relaxed it. r²SCAN at 500 eV (PAW, Γ point, dipole correction) then relaxed it for up to 12 steps, towards 0.12 eV/Å. Atoms tagged 0 stayed where the potentials put them, and those tagged 2 moved as one body. The undoped stacks' and crystalline oxides' values were calculated beforehand in the DFT code, with the same PAW files. A threshold shift is the vacuum step of a blank, which is the same stack with a layer of HfO₂, less this stack's.", "check_against_measurements": "This method missed its check: for six elements, differences between mean shifts were 0.32 V off, where 0.25 was allowed and predicting no change gives 0.44. That supports a large change's direction, and not its size. The other quantities are unchecked. No measured shift was compared for Nb. No measured shift was compared for V.", "limits": "There is no silicon channel, gate metal or fixed charge, and the layer was put at the interface by hand. The potentials have no explicit long-range electrostatics. PET-MAD's energies favour large dipoles more than r²SCAN's do, so it probably exaggerates differences between layers. The slab's free faces can set its gap. The melt's height is fixed by an assumed volume for each oxide, which the added thickness mostly repeats.", "note": "This is one small glass. Its step scatters from glass to glass by 0.6 to 1.2 V, depending on the layer, so only the mean of many is a prediction. A state's shares are as the DFT code divides it among the atoms, and another division would give other shares.", "zero_of_the_shifts": "The blank only adds HfO₂ to HfO₂, which should shift nothing, yet its vacuum step lies 0.26 ± 0.05 V from that of the stack with no layer, for an unknown cause. So the zero of these shifts is unsure by about that much, and those from the blank were mostly more negative than the measured ones.", "threshold_shift_of_all_cells_V": {"mean": -0.271, "standard_error": 0.072, "cells": 125, "mean_from_the_stack_with_no_layer": -0.012}, "r2SCAN": {"vacuum_step_hafnia_less_silica_eV": -0.351, "slab_gap_eV": 1.794, "highest_filled_state_shares": {"O": 0.95, "Si": 0.0, "Hf": 0.05, "V": 0.0, "Nb": 0.0}, "lowest_empty_state_shares": {"O": 0.26, "Si": 0.02, "Hf": 0.0, "V": 0.73, "Nb": 0.0}, "threshold_shift_V": -1.268, "largest_force_left_eV_per_angstrom": 0.062, "dopants": {"Nb": {"effective_coordination_number": 4.48, "oxygen_bond_angstrom": 1.912, "share_of_its_oxygens_on_Si": 0.25, "share_of_its_oxygens_on_Hf": 0.75}, "V": {"effective_coordination_number": 3.66, "oxygen_bond_angstrom": 1.713, "share_of_its_oxygens_on_Si": 0.38, "share_of_its_oxygens_on_Hf": 0.29}}, "Si_O_Si_bridges": 43, "oxygens_on_one_Si": 10, "O_O_bonds": 0}, "structure_from_the_learned_potentials": {"cell_angstrom": [10.5, 10.5, 30.0], "elements": "O O O O O O Si Si O Si Si O Si Si O O O Si O O O O O Si O Si O O O O O O Si O O Si Si Si O Si O O O O Si O O O Si O O Si Si Si O Si O O O Si O Si O O O Si O O O Si O O O Hf O Hf O O Hf O O O O O Hf Hf O O O O O O Hf O Hf O O O O Hf O O O O O O Hf Hf Hf Hf O O Hf O O O Hf Hf O O O Hf O O O Hf Hf Hf O Hf O O O Hf Hf O O Hf O O O O O Hf V O O Nb O O V O V O O O O V O O O O V V Nb O O O O O O O", "tags": "0100101101011100000011111000011001011101100101010000111000100011111111112112211222121222121121121111222111121211222221222121222221211211121121111111111111111111111111111111", "positions_angstrom": [[6.141, 8.973, 7.383], [0.862, 4.107, 13.027], [9.391, 1.949, 9.143], [10.166, 5.298, 6.337], [0.88, 7.732, 9.915], [6.963, 2.756, 8.495], [8.32, 3.18, 9.28], [2.217, 9.595, 12.548], [1.742, 6.793, 5.565], [4.558, 8.625, 10.509], [8.683, 5.002, 6.943], [8.723, 0.507, 11.177], [9.863, 3.771, 13.474], [2.565, 9.743, 15.628], [5.403, 3.307, 6.538], [3.148, 7.397, 7.742], [1.824, 9.548, 8.066], [3.17, 6.574, 6.337], [3.683, 3.306, 8.515], [4.172, 9.455, 9.132], [4.65, 0.772, 12.992], [9.524, 2.36, 12.802], [8.949, 7.868, 11.117], [3.524, 3.573, 10.15], [4.37, 7.032, 10.253], [0.199, 6.823, 6.087], [8.494, 9.266, 6.659], [4.538, 7.1, 5.608], [6.724, 8.22, 5.088], [3.622, 2.13, 10.862], [2.998, 5.655, 12.888], [7.877, 6.436, 6.722], [0.592, 8.653, 8.653], [2.18, 4.377, 10.694], [10.077, 9.801, 9.136], [9.032, 0.42, 9.589], [0.094, 7.731, 11.324], [5.959, 0.827, 13.93], [7.638, 0.006, 8.897], [7.33, 7.585, 11.313], [1.288, 9.075, 16.446], [3.407, 5.007, 6.588], [8.854, 4.558, 8.516], [0.568, 6.306, 11.914], [5.357, 8.448, 6.026], [3.412, 5.234, 21.201], [4.016, 9.436, 6.368], [3.546, 3.042, 13.318], [8.147, 7.855, 5.877], [7.968, 3.675, 6.257], [6.979, 1.038, 6.55], [7.304, 10.127, 7.37], [3.456, 1.689, 12.414], [5.371, 5.796, 9.972], [7.094, 1.508, 12.996], [4.506, 4.257, 7.504], [0.11, 7.644, 7.489], [5.345, 5.358, 8.418], [6.168, 8.726, 10.981], [3.329, 9.028, 7.816], [9.567, 7.525, 5.109], [6.842, 2.643, 6.885], [7.924, 3.085, 10.873], [5.754, 1.69, 15.315], [3.454, 9.047, 11.629], [8.264, 1.864, 11.946], [4.786, 4.472, 10.712], [2.497, 9.25, 14.098], [6.861, 6.26, 10.459], [1.682, 5.134, 12.075], [0.759, 8.954, 12.17], [2.148, 0.725, 12.44], [10.327, 3.574, 24.911], [3.41, 9.202, 19.558], [10.242, 7.684, 20.594], [10.326, 10.265, 23.385], [5.076, 9.146, 23.098], [6.716, 5.261, 21.181], [5.046, 6.554, 20.742], [5.075, 6.424, 22.899], [5.076, 3.895, 23.089], [6.824, 3.575, 24.908], [3.606, 2.541, 20.734], [8.576, 9.15, 23.092], [5.309, 1.506, 20.81], [6.826, 5.013, 23.379], [10.328, 6.381, 24.85], [10.324, 1.131, 24.862], [5.679, 2.327, 18.727], [1.575, 9.145, 23.094], [8.607, 5.011, 19.474], [3.262, 7.771, 21.017], [1.575, 7.672, 24.482], [2.986, 10.411, 21.175], [3.237, 4.006, 19.439], [8.577, 3.9, 23.096], [8.503, 10.27, 19.307], [5.023, 7.965, 19.189], [6.652, 7.917, 16.502], [6.728, 9.237, 19.566], [5.083, 1.174, 22.901], [8.576, 6.427, 22.896], [3.323, 8.821, 24.912], [6.967, 0.049, 21.274], [1.87, 7.895, 18.856], [3.249, 0.484, 18.269], [6.835, 4.023, 19.384], [1.576, 2.426, 24.487], [8.607, 6.612, 20.777], [5.075, 7.674, 24.485], [10.357, 5.277, 21.304], [7.483, 3.544, 17.352], [10.328, 5.011, 23.379], [3.326, 6.378, 24.854], [1.58, 6.422, 22.896], [10.324, 8.822, 24.909], [3.326, 10.259, 23.384], [9.805, 0.256, 17.866], [6.825, 6.381, 24.853], [6.826, 8.823, 24.911], [8.577, 1.179, 22.901], [1.426, 1.207, 20.767], [1.578, 3.893, 23.092], [9.007, 9.148, 16.761], [3.327, 3.572, 24.909], [3.327, 5.011, 23.379], [8.575, 7.677, 24.481], [5.077, 2.427, 24.483], [3.328, 1.13, 24.854], [8.733, 1.233, 20.801], [1.572, 1.172, 22.904], [8.032, 7.582, 18.65], [6.354, 10.393, 17.623], [6.826, 10.265, 23.386], [10.419, 3.948, 19.705], [10.33, 0.04, 21.329], [2.216, 6.519, 16.544], [8.576, 2.427, 24.488], [5.064, 5.031, 19.195], [10.337, 2.563, 21.181], [6.83, 1.132, 24.861], [3.178, 2.995, 17.489], [3.789, 4.724, 15.355], [1.479, 6.737, 20.78], [2.244, 1.599, 17.537], [9.66, 3.642, 15.056], [5.079, 10.354, 19.799], [6.498, 1.586, 17.086], [10.354, 4.316, 17.658], [6.896, 7.783, 20.956], [8.409, 7.618, 17.001], [9.216, 2.223, 18.932], [4.134, 4.634, 13.84], [1.557, 2.651, 19.249], [8.718, 4.888, 13.067], [0.339, 1.757, 16.897], [3.982, 9.174, 16.233], [1.203, 7.478, 17.258], [8.344, 1.266, 16.62], [0.937, 0.194, 18.977], [1.596, 5.228, 19.409], [7.256, 7.224, 12.909], [7.431, 5.774, 13.863], [5.456, 8.547, 15.434], [9.359, 3.109, 16.818], [5.01, 7.326, 14.517], [7.967, 6.167, 15.363], [5.966, 4.817, 13.743], [2.464, 0.835, 15.863], [6.231, 9.794, 14.401], [7.047, 2.606, 20.823], [10.038, 6.851, 17.022]]}, "structure_after_r2SCAN": {"cell_angstrom": [10.5, 10.5, 30.0], "elements": "O O O O O O Si Si O Si Si O Si Si O O O Si O O O O O Si O Si O O O O O O Si O O Si Si Si O Si O O O O Si O O O Si O O Si Si Si O Si O O O Si O Si O O O Si O O O Si O O O Hf O Hf O O Hf O O O O O Hf Hf O O O O O O Hf O Hf O O O O Hf O O O O O O Hf Hf Hf Hf O O Hf O O O Hf Hf O O O Hf O O O Hf Hf Hf O Hf O O O Hf Hf O O Hf O O O O O Hf V O O Nb O O V O V O O O O V O O O O V V Nb O O O O O O O", "tags": "0100101101011100000011111000011001011101100101010000111000100011111111112112211222121222121121121111222111121211222221222121222221211211121121111111111111111111111111111111", "positions_angstrom": [[6.141, 8.973, 7.383], [0.946, 4.111, 13.07], [9.391, 1.949, 9.143], [10.166, 5.298, 6.337], [0.905, 7.711, 9.89], [6.963, 2.756, 8.495], [8.319, 3.179, 9.285], [2.249, 9.576, 12.529], [1.742, 6.793, 5.565], [4.591, 8.617, 10.499], [8.683, 5.002, 6.943], [8.715, 0.486, 11.168], [9.945, 3.717, 13.456], [2.608, 9.588, 15.593], [5.403, 3.307, 6.538], [3.148, 7.397, 7.742], [1.824, 9.548, 8.066], [3.17, 6.574, 6.337], [3.683, 3.306, 8.515], [4.172, 9.455, 9.132], [4.755, 0.767, 12.902], [9.644, 2.345, 12.684], [8.993, 7.842, 11.072], [3.538, 3.563, 10.153], [4.395, 7.026, 10.241], [0.199, 6.823, 6.087], [8.494, 9.266, 6.659], [4.538, 7.1, 5.608], [6.724, 8.22, 5.088], [3.63, 2.113, 10.846], [3.071, 5.637, 12.893], [7.877, 6.436, 6.722], [0.592, 8.653, 8.653], [2.206, 4.376, 10.701], [10.077, 9.801, 9.136], [9.032, 0.418, 9.588], [0.135, 7.718, 11.309], [6.023, 0.79, 13.901], [7.638, 0.006, 8.897], [7.376, 7.567, 11.291], [1.366, 8.886, 16.418], [3.407, 5.007, 6.588], [8.854, 4.558, 8.516], [0.64, 6.316, 11.924], [5.357, 8.448, 6.026], [3.395, 4.973, 21.194], [4.016, 9.436, 6.368], [3.611, 3.017, 13.307], [8.147, 7.855, 5.877], [7.968, 3.675, 6.257], [6.979, 1.038, 6.55], [7.304, 10.127, 7.37], [3.518, 1.667, 12.402], [5.389, 5.783, 9.977], [7.197, 1.522, 13.052], [4.506, 4.257, 7.504], [0.11, 7.644, 7.489], [5.345, 5.358, 8.418], [6.208, 8.702, 10.957], [3.329, 9.028, 7.816], [9.567, 7.525, 5.109], [6.842, 2.643, 6.885], [7.919, 3.068, 10.871], [5.753, 1.611, 15.288], [3.488, 9.043, 11.608], [8.311, 1.858, 11.94], [4.808, 4.456, 10.709], [2.511, 9.14, 14.051], [6.883, 6.236, 10.458], [1.742, 5.134, 12.096], [0.786, 8.972, 12.115], [2.21, 0.707, 12.472], [10.318, 3.288, 24.901], [3.415, 8.929, 19.54], [10.247, 7.406, 20.572], [10.316, 9.979, 23.375], [5.066, 8.861, 23.088], [6.713, 4.99, 21.178], [5.05, 6.288, 20.73], [5.065, 6.139, 22.889], [5.067, 3.609, 23.079], [6.814, 3.29, 24.898], [3.632, 2.282, 20.721], [8.566, 8.864, 23.082], [5.302, 1.218, 20.804], [6.816, 4.728, 23.369], [10.318, 6.095, 24.84], [10.314, 0.846, 24.852], [5.707, 2.08, 18.716], [1.565, 8.859, 23.084], [8.603, 4.769, 19.472], [3.265, 7.506, 20.989], [1.565, 7.387, 24.472], [2.994, 10.146, 21.144], [3.241, 3.75, 19.455], [8.567, 3.614, 23.086], [8.457, 10.058, 19.269], [5.022, 7.697, 19.165], [6.693, 7.77, 16.369], [6.72, 8.985, 19.532], [5.074, 0.888, 22.891], [8.566, 6.141, 22.886], [3.313, 8.535, 24.902], [6.94, -0.238, 21.257], [1.887, 7.626, 18.802], [3.147, 0.258, 18.259], [6.841, 3.768, 19.396], [1.566, 2.14, 24.477], [8.617, 6.342, 20.794], [5.065, 7.388, 24.475], [10.36, 5.002, 21.292], [7.484, 3.349, 17.332], [10.318, 4.726, 23.369], [3.316, 6.092, 24.844], [1.57, 6.136, 22.886], [10.314, 8.536, 24.899], [3.316, 9.973, 23.374], [9.768, 0.086, 17.847], [6.815, 6.096, 24.843], [6.816, 8.537, 24.901], [8.567, 0.894, 22.891], [1.396, 0.908, 20.743], [1.568, 3.607, 23.082], [9.045, 8.98, 16.706], [3.317, 3.286, 24.899], [3.317, 4.725, 23.369], [8.565, 7.391, 24.471], [5.068, 2.142, 24.473], [3.318, 0.844, 24.844], [8.716, 0.966, 20.798], [1.562, 0.887, 22.894], [8.032, 7.377, 18.56], [6.356, 10.191, 17.535], [6.816, 9.979, 23.376], [10.417, 3.688, 19.687], [10.299, -0.239, 21.325], [2.217, 6.313, 16.449], [8.566, 2.141, 24.478], [5.066, 4.771, 19.205], [10.324, 2.285, 21.149], [6.82, 0.846, 24.851], [3.198, 2.802, 17.473], [3.97, 4.69, 15.328], [1.484, 6.457, 20.776], [2.238, 1.428, 17.486], [9.672, 3.507, 15.014], [5.072, 10.108, 19.714], [6.498, 1.398, 17.057], [10.338, 4.107, 17.649], [6.906, 7.513, 20.904], [8.441, 7.449, 16.933], [9.18, 2.003, 18.902], [4.235, 4.604, 13.797], [1.563, 2.39, 19.241], [8.816, 4.835, 12.998], [0.356, 1.579, 16.889], [4.05, 9.032, 16.138], [1.228, 7.276, 17.194], [8.351, 1.104, 16.555], [0.833, -0.076, 18.996], [1.599, 4.96, 19.397], [7.357, 7.202, 12.888], [7.51, 5.702, 13.772], [5.526, 8.452, 15.312], [9.34, 2.934, 16.777], [5.069, 7.287, 14.324], [8.003, 6.014, 15.298], [6.048, 4.76, 13.59], [2.497, 0.68, 15.812], [6.294, 9.745, 14.325], [7.032, 2.335, 20.829], [10.058, 6.672, 16.953]]}, "run_times": ["melt and quench of 2 cells with the learned potential PET-MAD, 64 runs (172 atoms): 3,737 to 7,446 s each on 4 vCPUs (AMD EPYC, Intel Xeon).", "r²SCAN relaxation, 128 runs (172 atoms): 113 to 1,363 s each on 16 vCPUs (AMD EPYC, Intel Xeon).", "HSE06 single point, 4 runs (172 atoms): 660 to 1,230 s each on 16 vCPUs (AMD EPYC, Intel Xeon)."]}